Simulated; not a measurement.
{"series": "Adatoms on Rh(111) with a quarter monolayer of C", "what_changes": "the adatom", "about": "These values are gathered from the members' own records, and the series may have further members that aren't given here. A pair of members is compared in the methods that have both. The methods disagree on it if two put it in opposite orders, each by more than any stated margin, and it's otherwise too close to tell if one is within that margin. Signs are counted likewise. A percentage is null where the mean size is within the margin. Agreement between methods doesn't show that they're right.", "quantities": [{"quantity": "barrier for hopping, in the easiest direction, in eV", "methods_and_checks": ["Plane-wave PAW in the DFT code. Sites and paths were searched on a learned potential that was corrected to each member's first method, and were converged in every semilocal one, while any hybrid's values are single points. A barrier for hopping is the highest saddle on the lowest route that was found from the adatom's lowest site to a copy of it, less that site's energy. On flat faces, mostly of metals, r²SCAN+rVV10's barriers have a median error of 26% against 87 measurements, which misses our mark of 20%. No strained, capped, alloyed or partly covered metal was among them."], "members": [{"member": "Co", "note": "Its own record lists a doubt. In PBEsol, r²SCAN+rVV10 and RPBE its slab has a lower, reconstructed top layer, from which any adsorption energy counts.", "PBEsol": 1.811, "r²SCAN+rVV10": 1.184, "RPBE": 1.455}, {"member": "Cu", "note": "Its own record lists a doubt.", "PBEsol": 0.443, "r²SCAN+rVV10": 0.391, "RPBE": 0.334}, {"member": "Mo", "note": "Its own record lists a doubt. In PBEsol, r²SCAN+rVV10 and RPBE its slab has a lower, reconstructed top layer, from which any adsorption energy counts.", "PBEsol": 1.528, "r²SCAN+rVV10": 1.456, "RPBE": 1.506}, {"member": "Ru", "note": "Its own record lists a doubt, and the adatom is only metastable on the surface. A rearranged structure has an adsorption energy of -7.36 eV in PBEsol. In PBEsol, r²SCAN+rVV10 and RPBE its slab has a lower, reconstructed top layer, from which any adsorption energy counts.", "PBEsol": 1.915, "r²SCAN+rVV10": 1.688, "RPBE": 1.768}, {"member": "Rh", "note": "Its own record lists a doubt. In PBEsol, r²SCAN+rVV10 and RPBE its slab has a lower, reconstructed top layer, from which any adsorption energy counts.", "PBEsol": 1.614, "r²SCAN+rVV10": 1.432, "RPBE": 1.343}], "agreement": {"margin": 0.02, "all methods": {"on_each_member's_sign": {"agree": 5, "disagree": 0}, "on_each_pair's_order": {"agree": 7, "disagree": 3}}, "r²SCAN+rVV10 against PBEsol": {"on_each_member's_sign": {"agree": 5, "disagree": 0}, "on_each_pair's_order": {"agree": 7, "disagree": 3}, "mean_difference": -0.232, "mean_absolute_difference_as_percent_of_the_mean_size": 15.9, "mean_absolute_difference_in_changes_between_members_as_percent_of_their_mean_size": 40.4}, "RPBE against PBEsol": {"on_each_member's_sign": {"agree": 5, "disagree": 0}, "on_each_pair's_order": {"agree": 8, "disagree": 2}, "mean_difference": -0.181, "mean_absolute_difference_as_percent_of_the_mean_size": 12.4, "mean_absolute_difference_in_changes_between_members_as_percent_of_their_mean_size": 25.7}}}, {"quantity": "adsorption energy, in eV", "methods_and_checks": ["Plane-wave PAW in the DFT code. Sites and paths were searched on a learned potential that was corrected to each member's first method, and were converged in every semilocal one, while any hybrid's values are single points. An adsorption energy is from the clean slab and the free atom, and is negative where the atom binds. Against 26 measured adsorption energies of metal atoms, nearly all on metals, r²SCAN+rVV10's median error is 26% (0.53 eV; always guessing the measured median gives 15%), and it binds too strongly in 21. That misses our mark of 10%."], "members": [{"member": "Co", "note": "Its own record lists a doubt. In PBEsol, r²SCAN+rVV10 and RPBE its slab has a lower, reconstructed top layer, from which any adsorption energy counts.", "PBEsol": -5.716, "r²SCAN+rVV10": -4.706, "RPBE": -4.24}, {"member": "Cu", "note": "Its own record lists a doubt.", "PBEsol": -3.586, "r²SCAN+rVV10": -3.58, "RPBE": -2.66}, {"member": "Mo", "note": "Its own record lists a doubt. In PBEsol, r²SCAN+rVV10 and RPBE its slab has a lower, reconstructed top layer, from which any adsorption energy counts.", "PBEsol": -6.432, "r²SCAN+rVV10": -5.304, "RPBE": -4.986}, {"member": "Ru", "note": "Its own record lists a doubt, and the adatom is only metastable on the surface. A rearranged structure has an adsorption energy of -7.36 eV in PBEsol. In PBEsol, r²SCAN+rVV10 and RPBE its slab has a lower, reconstructed top layer, from which any adsorption energy counts.", "PBEsol": -7.117, "r²SCAN+rVV10": -5.997, "RPBE": -5.497}, {"member": "Rh", "note": "Its own record lists a doubt. In PBEsol, r²SCAN+rVV10 and RPBE its slab has a lower, reconstructed top layer, from which any adsorption energy counts.", "PBEsol": -6.615, "r²SCAN+rVV10": -5.686, "RPBE": -5.098}, {"member": "W", "note": "Its own record lists a doubt, and the adatom is only metastable on the surface. A rearranged structure has an adsorption energy of -8.55 eV in PBEsol. In PBEsol, r²SCAN+rVV10 and RPBE its slab has a lower, reconstructed top layer, from which any adsorption energy counts.", "PBEsol": -7.713, "r²SCAN+rVV10": -6.732, "RPBE": -6.184}], "agreement": {"margin": 0.02, "all methods": {"on_each_member's_sign": {"agree": 6, "disagree": 0}, "on_each_pair's_order": {"agree": 15, "disagree": 0}}, "r²SCAN+rVV10 against PBEsol": {"on_each_member's_sign": {"agree": 6, "disagree": 0}, "on_each_pair's_order": {"agree": 15, "disagree": 0}, "mean_difference": 0.862, "mean_absolute_difference_as_percent_of_the_mean_size": 13.9, "mean_absolute_difference_in_changes_between_members_as_percent_of_their_mean_size": 24.8}, "RPBE against PBEsol": {"on_each_member's_sign": {"agree": 6, "disagree": 0}, "on_each_pair's_order": {"agree": 15, "disagree": 0}, "mean_difference": 1.42, "mean_absolute_difference_as_percent_of_the_mean_size": 22.9, "mean_absolute_difference_in_changes_between_members_as_percent_of_their_mean_size": 15.0}}}]}